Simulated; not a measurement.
{"formula": "CaGe(PO4)2", "space_group": "C2/c", "property": "dielectric response", "method": {"name": "r²SCAN perturbation theory, at 0 K", "program": "dft", "known_error": "In our tests against measurements, in r²SCAN, electronic permittivities of main-group and closed-shell compounds were typically 4% too high (65 crystals), and static ones under 20 were 4% off (85, mostly measured at room temperature)."}, "notes": ["The indices and the reflectance, at normal incidence, hold well below the gap and above the vibrations, and the polarisability is by Clausius and Mossotti's relation. A single permittivity is a mean over directions, and the single index and the reflectance follow from the mean electronic permittivity. The principal indices are listed lowest first, and the birefringence is their spread.", "Tensors have x along a and y in the plane of a and b, and a Born tensor is that of the atom at its site's listed position, with a row for each direction of the field. An element's sites are numbered in the structure's order.", "The listed frequencies are harmonic, at Γ and transverse, with each degenerate set given once. Stability away from Γ wasn't calculated.", "The remaining notes are on the crystal's structure and ground state.", "The gap in r²SCAN is typically 20 to 30% too narrow, by our tests."], "values": {"static_permittivity": 8.43, "electronic_permittivity": 2.86, "ionic_permittivity": 5.57, "refractive_index": 1.69, "principal_refractive_indices": [1.679, 1.695, 1.7], "birefringence": 0.021, "reflectance_below_the_gap": 0.066, "electronic_polarisability_Å3_per_formula_unit": 12.7, "static_permittivity_tensor": [[7.28, 0, -0.32], [0, 10.1, 0], [-0.32, 0, 7.94]], "electronic_permittivity_tensor": [[2.83, 0, 0.02], [0, 2.89, 0], [0.02, 0, 2.87]], "born_charges_e": [{"site": "Ca", "mean": 2.52, "tensor": [[2.72, 0, 0.3], [0, 2.32, 0], [0.04, 0, 2.53]]}, {"site": "Ge", "mean": 4.24, "tensor": [[3.88, -0.02, -0.75], [0.01, 4.52, 0.18], [0.29, -0.22, 4.32]]}, {"site": "P", "mean": 3.62, "tensor": [[3.49, -0.11, 0.29], [-0.04, 3.9, 0.03], [-0.5, -0.14, 3.47]]}, {"site": "O1", "mean": -1.62, "tensor": [[-1.59, 0.23, -0.42], [0.17, -1.28, 0.08], [-0.28, 0.13, -1.98]]}, {"site": "O2", "mean": -1.83, "tensor": [[-1.4, 0.07, -0.12], [0.1, -2.53, -0.76], [-0.15, -0.75, -1.56]]}, {"site": "O3", "mean": -1.83, "tensor": [[-1.39, -0.03, -0.16], [-0.01, -2.37, -0.85], [-0.16, -0.83, -1.74]]}, {"site": "O4", "mean": -1.72, "tensor": [[-2.4, 0.02, 0.65], [0.02, -1.15, -0.01], [0.93, 0.05, -1.61]]}], "infrared_active_frequencies_cm-1": [125, 140, 143, 151, 177, 196, 213, 219, 249, 254, 261, 294, 303, 318, 318, 335, 385, 428, 454, 465, 508, 518, 548, 549, 581, 584, 672, 706, 944, 950, 971, 998, 1079, 1081, 1143, 1159], "permittivity_that_each_adds": [0.0, 0.5, 0.31, 0.36, 0.11, 0.06, 0.83, 0.04, 0.03, 0.51, 0.2, 0.03, 1.0, 0.37, 0.01, 0.06, 0.01, 0.03, 0.16, 0.01, 0.02, 0.04, 0.1, 0.0, 0.01, 0.01, 0.1, 0.0, 0.29, 0.0, 0.09, 0.0, 0.0, 0.13, 0.14, 0.0], "other_optical_frequencies_cm-1": [99, 132, 159, 178, 191, 197, 214, 219, 243, 269, 286, 292, 321, 341, 402, 436, 440, 468, 502, 546, 565, 570, 582, 651, 675, 918, 924, 963, 988, 1055, 1168, 1178, 1217], "highest_polar_longitudinal_frequency_cm-1": 1238}, "structure": {"cell": {"a": 15.698, "b": 5.082, "c": 7.781, "beta": 116.88}, "sites": [["Ca", "4e", 0, 0.6701, 0.25], ["Ge", "4c", 0.25, 0.25, 0], ["P", "8f", 0.1423, 0.2364, 0.256], ["O", "8f", 0.0444, 0.2777, 0.0925], ["O", "8f", 0.1432, 0.0296, 0.8577], ["O", "8f", 0.1611, 0.4659, 0.4027], ["O", "8f", 0.2258, 0.2289, 0.2067]], "relaxed_in": "r²SCAN", "starting_structure": "a measured one from the Crystallography Open Database"}, "ground_state": {"method": "r²SCAN", "program": "dft", "energy_above_hull_meV_per_atom": 0, "magnetic_order": "none"}, "notes_on_the_results": {"notes": ["Of the 5.57 that the ions add to the mean permittivity, 1.00 comes from the vibration at 303 cm⁻¹ (kinetic energy 54% O and 42% Ge), 0.83 from that at 213 cm⁻¹ (48% O and 37% Ca) and 0.51 from that at 254 cm⁻¹ (47% O and 42% Ca). The lowest vibration that adds 0.1 or more is at 140 cm⁻¹ (82% Ca), and adds 0.50. The polar vibrations' mean frequency, weighted by what each adds and taken over inverse squares, is 225 cm⁻¹.", "The lowest optical vibration's kinetic energy is 53% Ca and 43% O, and the highest one's 57% O and 43% P.", "The structure's symmetry forbids piezoelectricity."]}, "run_times": {"this_property": ["r²SCAN DFPT Γ-point phonons, permittivity and Born charges with their ground state (24 atoms, 36 k-points, 36-point k-mesh for the density and further k-points of its own for the field's response): 52 s on 16 vCPUs (AMD EPYC)."]}}